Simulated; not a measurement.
{"property": "core-level binding energies and their shifts (XPS)", "surface": "bare In₀.₅Ga₀.₅As(110)", "species": "Hhfac (hexafluoroacetylacetone (enol)), adsorbed whole. 1 of its O is bonded to 1 Ga of the surface; 1 of its C is bonded to 1 As of the surface.", "structure_from": "r²SCAN+rVV10 in our DFT code relaxed it, after a search with a learned potential. It's the lowest structure found in which the adsorbate stays whole, and its reactions, which may lead lower, weren't searched for. In that functional it lies at -1.13 eV from the clean slab and the free adsorbate.", "series": ["Core levels after adsorption of Hhfac on the bare (110) faces of zinc-blende semiconductors, changing the compound"], "slab": "The slab was cut from the bulk crystal, with 5 atomic layers and a bare, relaxed back. The lowest 2 are held. Here its cell has 30 As, 15 In, 15 Ga, 2 O, 5 C, 6 F and 2 H in all, on 1.46 nm², which makes 0.69 of the added species per nm². The alloy is modelled as ordered, with alternate cube planes of In and Ga, so that the two alternate along the face's chains.", "definition": "A binding energy is the energy that takes one electron out of that atom's core shell, with the other electrons relaxed and the nuclei held, as in the main line of an X-ray photoelectron spectrum (XPS). It counts from the clean face's vacuum level, with the substrate's own lines held where they are on the clean face, as spectra are aligned in practice. A measured spectrum counts from the sample's Fermi level, and so lies several eV lower, so it's the distances between the lines here, the substrate's included, that compare with one. A shift is this line less the other, so that a positive one is a higher binding energy. Its initial-state part is the change in the depth of the shell's Kohn–Sham level without a hole, and its final-state part is the rest, which is negative where the hole is better screened. Satellites, multiplets and vibrations are left out.", "method": "Plane-wave PAW DFT in VASP 6.6.1, in r²SCAN, HSE06 and PBEsol, all on that one structure, with a cutoff of 450 eV, real-space projectors, Gaussian smearing of 0.05 eV, a shifted 2×2 mesh, and the Coulomb kernel cut off across the vacuum. The PAW files are As_GW, In_d, Ga_d, O, C, F and H. Each energy is the difference of two self-consistent total energies, with and without the hole (ΔSCF). The hole is spherical and has no spin, and the rest of the core is frozen. The runs have no spin. The electron leaves the slab. Our own classical correction turns the thin slab, with a hole in every cell, into a thick solid with one hole. It treats the hole as a charge in a layered dielectric (after Komsa and Pasquarello, Phys. Rev. Lett. 110, 095505, 2013), whose permittivity is the slab's own answer to a field in r²SCAN. With a hole the bands' fillings are held, with few or no empty bands, so VASP's warnings of too few bands and of their order are expected. The energy is minimised until a step gains under 3 meV, or for at most 16 steps (twice, if those still gain over 30), in PBEsol from the ground state's orbitals, and then in each other functional from the last one's. That aims at the state which grows out of the ground state, though where the hole pulls an empty level down, electrons can drift into it. HSE06 took one point of that mesh, plus r²SCAN's change from there to the whole mesh. Charges are Bader's, from critic2, and count the hole's own. They're only a rough guide to a shift, since a hole makes its atom's basin swell, and the border between two atoms of one element moves easily. So a species' gain of Bader electrons overstates what the hole draws from the slab, most of all where its atom is bonded to the surface. A bond here is a distance within about 0.4 Å of the sum of two covalent radii.", "scale": "The calculation gives only differences, so each functional is made to match one measured line of each element, which no shift depends on: O 1s at 539.9 eV in H2O gas (as given by Ozaki et al., 2016); C 1s at 290.84 eV in CH4 gas (as given by Wang and Chong, 2025); F 1s at 694.31 eV in HF gas (as given by Beach, 1985); As 3d5/2 at 41.7 eV from the Fermi level in arsenic (as given by the X-Ray Data Booklet), with HSE06 made to match r²SCAN on AsH3 gas instead; Ga 2p3/2 at 1116.4 eV from the Fermi level in gallium (as given by the X-Ray Data Booklet), with HSE06 made to match r²SCAN on GaMe3 gas instead; In 3d5/2 at 443.9 eV from the Fermi level in indium (as given by the X-Ray Data Booklet), with HSE06 made to match r²SCAN on InMe3 gas instead. ", "known_errors": "Our lab check was on bare and ended faces of Si, Ge, diamond and SiC, small organic molecules on Si and Ge, and bare III–V faces. r²SCAN missed 31 measured shifts between two lines of one element in one sample by 0.12 eV on average, or 25% of their mean size (HSE06 by 0.12 eV and PBEsol by 0.14 eV), and by 0.6 at most, and had the right sign in 24 of the 25 of 0.2 eV or more. It missed 6 distances between lines of unlike elements by 0.17 eV on average, or 0.06% (HSE06 by 0.16 eV and PBEsol by 0.24 eV), and by 0.3 at most. In a change of those from one species or surface to another it missed by 0.23 eV, or 25% of the changes' mean size. That met our own marks. It had no case like this one, with such a species on this sort of substrate, so these values' errors may be larger. The scale of As, Ga and In is set in a metallic crystal, and carries over to other materials less well. On such scales r²SCAN's binding energies of gases were off from measurements by -0.1 to +0.1 eV for Sn, -1.2 to -0.3 eV for Ti, -1.1 to -0.3 eV for Cr, +0.3 to +0.4 eV for Fe and +0.2 to +0.9 eV for Co (at most 0.3%), and no other element was tested. A distance between such a line and another element's has that error too, and shifts between like compounds should be surer. On the molecules by which we chose the PAW files, r²SCAN's shifts differed on average from those of all-electron PySCF, whose whole core relaxes, by 0.03 eV for O (2%; 8 molecules; 0.05 eV in the final-state part alone), 0.05 eV for C (1%; 10 molecules; 0.03 eV in the final-state part alone), 0.03 eV for F (3%; 8 molecules; 0.01 eV in the final-state part alone), 0.07 eV for As (3%; 3 molecules; 0.03 eV in the final-state part alone), 0.04 eV for Ga (2%; 4 molecules; 0.29 eV in the final-state part alone) and 0.04 eV for In (2%; 3 molecules; 0.08 eV in the final-state part alone). In tests on a few insulators and semiconductors, a line moved by 0.03 eV on average and 0.16 at most with the holes twice as far apart, at the same coverage (21 holes, in PBEsol); by 0.03 eV on average and 0.10 at most with a thicker slab (9 holes, in PBEsol); by 0.01 eV on average and 0.08 at most with a finer k-mesh (15 holes, in PBEsol); by 0.03 eV on average and 0.13 at most with a cutoff of 600 eV and exact projectors (9 holes, in r²SCAN). Between our thin slabs of one compound, the distance of the substrate's own lines from each other varies by up to about 0.4 eV (0.7 in SrTiO₃). No shift of a surface species from a free molecule was checked against measurements, and such a one also has the error of the face's vacuum level. The lines are for this coverage, and include the field of the species in the other cells. In three PBEsol tests outside metals, a quarter of the coverage moved a line by 0.14 to 0.37 eV, or 14 to 27% of the species' change to the vacuum level. A line also depends on its structure: bonds 0.02 Å shorter moved one molecule's Hf 4f by 0.22 eV.", "substrate": {"about": "Its own lines are of a hole on one atom near the clean slab's middle, which is only 4 Å under its outermost atoms, moved by their initial-state shifts to the mean of that element's atoms there.", "binding_energy_eV": {"In 3d5/2": {"r²SCAN": 449.01, "HSE06": 448.97, "PBEsol": 448.91}, "Ga 2p3/2": {"r²SCAN": 1121.79, "HSE06": 1121.81, "PBEsol": 1121.62}, "As 3d5/2": {"r²SCAN": 45.48, "HSE06": 45.52, "PBEsol": 45.56}}, "electronic_permittivity_in_the_slab's_middle_in_r²SCAN": 11.7, "change_of_the_vacuum_level_from_the_clean_face's_in_r²SCAN_eV": 0.36}, "lines": [{"line": "O 1s", "atom": "O1", "which_is": "O in Hhfac, bonded to C, and to Ga of the surface", "atoms_like_it_with_itself": 1, "bond_lengths_ang": {"C": [1.32], "surface Ga": [1.94]}, "hydrogen_bonds": ["accepted from O, 1.63 Å from the H"], "height_over_the_clean_face's_outermost_heavy_atom_ang": 1.2, "binding_energy_eV": {"r²SCAN": 536.28, "HSE06": 536.18, "PBEsol": 536.34}, "shifts": [{"from": "free Hhfac's O bonded to C", "eV": {"r²SCAN": -2.62, "HSE06": -2.73, "PBEsol": -2.6}, "initial-state_part_in_r²SCAN_eV": -0.7, "final-state_part_in_r²SCAN_eV": -1.92}], "in_r²SCAN": {"bader_charge_without_and_with_the_hole_e": [-1.25, -0.75], "species'_gain_of_bader_electrons_with_the_hole": 0.35, "correction_for_the_hole's_images_already_included_eV": 2.2}}, {"line": "C 1s", "atom": "C2", "which_is": "C in Hhfac, bonded to O and 2 C, and to As of the surface", "atoms_like_it_with_itself": 1, "bond_lengths_ang": {"O": [1.39], "C": [1.48, 1.54], "surface As": [2.12]}, "height_over_the_clean_face's_outermost_heavy_atom_ang": 1.3, "binding_energy_eV": {"r²SCAN": 291.56, "HSE06": 291.66, "PBEsol": 291.5}, "shifts": [{"from": "free Hhfac's C bonded to O and 2 C (the one at 294.33 eV in r²SCAN, 1.31, 1.36 and 1.52 Å from its heavy neighbours)", "eV": {"r²SCAN": -2.77, "HSE06": -2.82, "PBEsol": -2.76}, "initial-state_part_in_r²SCAN_eV": -0.39, "final-state_part_in_r²SCAN_eV": -2.38}], "in_r²SCAN": {"bader_charge_without_and_with_the_hole_e": [0.47, -0.5], "species'_gain_of_bader_electrons_with_the_hole": 0.6, "correction_for_the_hole's_images_already_included_eV": 2.17}}, {"line": "F 1s", "atom": "F3", "which_is": "F in Hhfac, bonded to C", "atoms_like_it_with_itself": 6, "bond_lengths_ang": {"C": [1.34]}, "height_over_the_clean_face's_outermost_heavy_atom_ang": 3.0, "binding_energy_eV": {"r²SCAN": 692.61, "HSE06": 692.6, "PBEsol": 692.55}, "shifts": [{"from": "free Hhfac's F bonded to C (the mean of 6 such atoms, at 694.49 eV in r²SCAN, which lie from 694.41 to 694.63)", "eV": {"r²SCAN": -1.88, "HSE06": -1.93, "PBEsol": -1.9}, "initial-state_part_in_r²SCAN_eV": -0.46, "final-state_part_in_r²SCAN_eV": -1.42}], "in_r²SCAN": {"bader_charge_without_and_with_the_hole_e": [-0.67, 0.06], "species'_gain_of_bader_electrons_with_the_hole": 0.2, "range_of_the_like_atoms'_initial-state_shifts_from_this_one_eV": [-0.13, 0.23], "correction_for_the_hole's_images_already_included_eV": 2.51}}, {"line": "O 1s", "atom": "O4", "which_is": "O in Hhfac, bonded to H and C", "atoms_like_it_with_itself": 1, "bond_lengths_ang": {"H": [1.0], "C": [1.39]}, "hydrogen_bonds": ["donated to O, 1.63 Å from the H"], "height_over_the_clean_face's_outermost_heavy_atom_ang": 1.0, "binding_energy_eV": {"r²SCAN": 537.32, "HSE06": 537.28, "PBEsol": 537.24}, "shifts": [{"from": "free Hhfac's O bonded to H and C", "eV": {"r²SCAN": -3.11, "HSE06": -3.14, "PBEsol": -3.16}, "initial-state_part_in_r²SCAN_eV": -1.28, "final-state_part_in_r²SCAN_eV": -1.83}], "in_r²SCAN": {"bader_charge_without_and_with_the_hole_e": [-1.24, -0.76], "species'_gain_of_bader_electrons_with_the_hole": 0.37, "correction_for_the_hole's_images_already_included_eV": 2.2}}, {"line": "C 1s", "atom": "C5", "which_is": "C in Hhfac, bonded to O and 2 C", "atoms_like_it_with_itself": 1, "bond_lengths_ang": {"O": [1.32], "C": [1.34, 1.52]}, "height_over_the_clean_face's_outermost_heavy_atom_ang": 1.7, "doubt": "Its energy was slow to settle, probably as electrons drifted into a level that the hole pulls down. So every functional's value may include some or all of that transfer, and a measured line may be split, or lie higher. ", "binding_energy_eV": {"r²SCAN": 291.0, "HSE06": 291.09, "PBEsol": 290.94}, "shifts": [{"from": "free Hhfac's C bonded to O and 2 C (the one at 294.47 eV in r²SCAN, 1.23, 1.43 and 1.54 Å from its heavy neighbours)", "eV": {"r²SCAN": -3.47, "HSE06": -3.64, "PBEsol": -3.42}, "initial-state_part_in_r²SCAN_eV": -1.27, "final-state_part_in_r²SCAN_eV": -2.2}], "in_r²SCAN": {"bader_charge_without_and_with_the_hole_e": [0.57, -0.51], "species'_gain_of_bader_electrons_with_the_hole": 0.41, "correction_for_the_hole's_images_already_included_eV": 2.26}}, {"line": "C 1s", "atom": "C6", "which_is": "C in Hhfac, bonded to 3 F and C", "atoms_like_it_with_itself": 2, "bond_lengths_ang": {"F": [1.34, 1.34, 1.37], "C": [1.52]}, "height_over_the_clean_face's_outermost_heavy_atom_ang": 2.3, "doubt": "Its energy was slow to settle, probably as electrons drifted into a level that the hole pulls down. So every functional's value may include some or all of that transfer, and a measured line may be split, or lie higher. ", "binding_energy_eV": {"r²SCAN": 296.67, "HSE06": 296.92, "PBEsol": 296.42}, "shifts": [{"from": "free Hhfac's C bonded to 3 F and C (the one at 298.76 eV in r²SCAN, 1.32, 1.34, 1.35 and 1.54 Å from its heavy neighbours)", "eV": {"r²SCAN": -2.08, "HSE06": -2.13, "PBEsol": -2.13}, "initial-state_part_in_r²SCAN_eV": -0.42, "final-state_part_in_r²SCAN_eV": -1.66}], "in_r²SCAN": {"bader_charge_without_and_with_the_hole_e": [1.85, 0.84], "species'_gain_of_bader_electrons_with_the_hole": 0.26, "range_of_the_like_atoms'_initial-state_shifts_from_this_one_eV": [0.0, 0.18], "correction_for_the_hole's_images_already_included_eV": 2.4}}, {"line": "C 1s", "atom": "C7", "which_is": "C in Hhfac, bonded to H and 2 C", "atoms_like_it_with_itself": 1, "bond_lengths_ang": {"H": [1.08], "C": [1.34, 1.48]}, "height_over_the_clean_face's_outermost_heavy_atom_ang": 1.7, "binding_energy_eV": {"r²SCAN": 289.16, "HSE06": 289.2, "PBEsol": 289.18}, "shifts": [{"from": "free Hhfac's C bonded to H and 2 C", "eV": {"r²SCAN": -2.63, "HSE06": -2.63, "PBEsol": -2.63}, "initial-state_part_in_r²SCAN_eV": -0.63, "final-state_part_in_r²SCAN_eV": -2.0}], "in_r²SCAN": {"bader_charge_without_and_with_the_hole_e": [0.11, -1.23], "species'_gain_of_bader_electrons_with_the_hole": 0.34, "correction_for_the_hole's_images_already_included_eV": 2.3}}, {"line": "As 3d5/2", "atom": "As8", "which_is": "surface As bonded to 2 Ga and In, and to C of the species", "atoms_like_it_with_itself": 1, "bond_lengths_ang": {"Ga": [2.48, 2.52], "In": [2.66], "species C": [2.12]}, "height_over_the_clean_face's_outermost_heavy_atom_ang": -0.4, "binding_energy_eV": {"r²SCAN": 46.19, "HSE06": 46.3, "PBEsol": 46.2}, "shifts": [{"from": "the substrate's own line", "eV": {"r²SCAN": 0.71, "HSE06": 0.77, "PBEsol": 0.63}, "initial-state_part_in_r²SCAN_eV": 0.59, "final-state_part_in_r²SCAN_eV": 0.12}], "in_r²SCAN": {"bader_charge_without_and_with_the_hole_e": [-0.35, -0.48], "correction_for_the_hole's_images_already_included_eV": 2.05}}, {"line": "Ga 2p3/2", "atom": "Ga9", "which_is": "surface Ga bonded to 3 As, and to O of the species", "atoms_like_it_with_itself": 1, "bond_lengths_ang": {"As": [2.45, 2.46, 2.52], "species O": [1.94]}, "height_over_the_clean_face's_outermost_heavy_atom_ang": -0.5, "binding_energy_eV": {"r²SCAN": 1121.58, "HSE06": 1121.61, "PBEsol": 1121.44}, "shifts": [{"from": "the substrate's own line", "eV": {"r²SCAN": -0.21, "HSE06": -0.2, "PBEsol": -0.19}, "initial-state_part_in_r²SCAN_eV": -0.54, "final-state_part_in_r²SCAN_eV": 0.33}], "in_r²SCAN": {"bader_charge_without_and_with_the_hole_e": [0.93, 0.92], "correction_for_the_hole's_images_already_included_eV": 2.0}}], "agreement_of_the_functionals": {"shifts_whose_sign_they_agree_on": 9, "shifts_whose_sign_they_disagree_on": 0, "their_mean_span": "0.08 eV, or 4% of the shifts' mean size"}, "clean_face's_top_atoms'_binding_energies_in_r²SCAN_eV": ["As bonded to Ga and 2 In, 0.0 Å deep: 45.30", "Ga bonded to 3 As, 0.8 Å deep: 1121.99", "As bonded to 2 Ga and In, 0.2 Å deep: 45.30"], "structure": {"about": "In Å, with z along the outward normal. The atoms with lines are numbered, and the rest of the species and the slab's nearest atoms follow.", "cell_ang": [[10.16, 0.0, 0.0], [-0.061, 14.347, 0.0], [0.0, 0.0, 23.0]], "atoms": ["O1 0.00 0.00 0.00", "C2 -0.17 -2.89 0.11", "F3 -3.03 -0.33 1.81", "O4 1.06 -2.33 -0.18", "C5 -1.06 -0.61 0.50", "C6 -2.11 0.31 1.09", "C7 -1.21 -1.94 0.57", "As8 -0.85 -3.95 -1.60", "Ga9 0.28 1.05 -1.61", "C 0.03 -3.96 1.19", "F -1.10 -4.65 1.42", "F 0.40 -3.40 2.35", "F 0.99 -4.85 0.86", "F -1.54 1.23 1.88", "F -2.76 1.00 0.12", "H -2.09 -2.36 1.05", "H 0.90 -1.35 -0.16", "As -0.62 3.28 -1.14", "As 2.72 1.13 -1.33", "Ga -3.30 -3.73 -1.98", "Ga 0.06 -2.73 -3.60", "As -0.73 -0.42 -3.39", "In 0.39 -6.29 -1.87", "As -4.17 -1.69 -1.15", "In 3.51 -1.27 -1.84", "In -3.09 3.50 -1.84", "As 2.85 -6.48 -1.16"]}, "run_times": ["the ground state of a slab in VASP, in PBEsol and then r²SCAN, with its answer to a field (75 atoms): 1,260 s on 16 vCPUs (Intel Xeon).", "the ground state of a slab in VASP, in PBEsol and then r²SCAN and then HSE06 (75 atoms): 1,835 s on 16 vCPUs (AMD EPYC).", "a core hole of a slab in VASP, in PBEsol and then r²SCAN, 9 runs (75 atoms): 426 to 658 s each on 16 vCPUs (AMD EPYC, Intel Xeon).", "a core hole of a slab in VASP, in PBEsol and then r²SCAN and then HSE06, 9 runs (75 atoms): 1,107 to 1,472 s each on 16 vCPUs (AMD EPYC, Intel Xeon)."]}